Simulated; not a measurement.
{"film": "amorphous Ga–Zn oxide (Ga:Zn = 5:1)", "defect": "an oxygen vacancy", "method": "Plane-wave PAW DFT in VASP 6.6.1, with the potentials In_d, Ga_d_GW, Zn, O and H, at 450 eV, in a periodic amorphous cell of about 72 metal atoms, made self-consistent at the one k-point (¼, ¼, ¼). Each run begins with a rough one in PBEsol, which in a charged cell gives a BRMIX warning, as it starts from neutral atoms. Every run is a single point at a structure that r²SCAN relaxed in our DFT code, in a cell that a learned potential had quenched. A defect's structure is a minimum from a search about one site. It needn't be the lowest there, nor its charge the stable one. The cell has one defect for about 100 O, and a uniform background cancels any charge. Its O are matched to the perfect film's by the least movement, which also names any vacant site, and a distance from the defect is from the nearest of that site and its H. r²SCAN and LAK are meta-GGAs, and HSE06 is a screened hybrid. A shift is a core electron's binding energy, as XPS sees it, less its element's mean in the perfect cell. An initial-state shift has no hole, and is that of the depth of r²SCAN's 1s level, for the metals too. A shift with the hole comes from the cost in total energy of taking an electron from one atom's O 1s, In 3d, Ga 2p or Zn 2p shell and out of the cell, while the valence electrons relax, without spin, and the atoms and the other core electrons are held. That cost less the 1s level's depth is set against its mean over eight O, or two atoms of that metal, drawn at random from the perfect cell, and the difference is added to the initial-state shift. A defect's cell is aligned with the perfect one on the levels of the half of the atoms that lie furthest from the defect. The atoms described are any hydroxyl's O, the nearest metal to any H on metal and, where electrons are trapped, the nearby metal or pair of metals whose spheres gain most s electrons in r²SCAN. Beside an H, those must also match the metals that hold the electrons in our DFT code. If that leaves no O or no metal, the most changed one is added, which is that within 4 Å whose 1s level the defect moves most, up or down. In, Ga and Zn count as bonded to O within 2.65, 2.35 and 2.5 Å, and to H within 2.45, 2.2 and 2.25, and H to O within 1.3.", "film's_making": "The film is modelled by 8 cubic, periodic and stoichiometric cells of 174 atoms, with no surface and no hydrogen of their own. A learned potential cooled each from a melt, at 10 K/ps from 1,900 to 700 K, at no pressure. r²SCAN relaxed the cells to zero pressure, though a cube keeps a shear stress of about 1 GPa, and aged them: it put a vacancy (neutral, and +2) or a proton at each O, or a hydride beside each metal atom, relaxed, undid that and relaxed again, and kept any form that was over 0.04 eV lower with no O–O or metal–metal bond. A wider search can still find lower ones. A sputtered or ALD film isn't made so, and its structure may differ.", "known_errors": "An initial-state shift can have the wrong sign beside a defect: in our first 450 or so defects, r²SCAN's hole added 0.4 to 1.0 eV at a hydroxyl, and took 0.3 to 1.0 eV from a metal with trapped electrons, 0.2 ± 0.1 from a hydride's metal and 0.1 ± 0.2 from an O beside a vacancy. Beside a charged defect that was alone, with no free carriers, the shifts would be roughly 0.2 eV higher for each positive charge and lower for each negative one, which can be 100% of them, and that isn't added. The few drawn atoms leave the zero of the shifts with a hole unsure by about 0.04 eV, or 8% of a shift of 0.5 eV. In five defects' cells, a cutoff of 600 eV or four k-points moved r²SCAN's shifts by at most 0.01 eV, or 2% of their mean size. Between gases, such shifts were within about 5% of those of PySCF with all electrons, though each metal had only two or three gases. No larger cell was tried, and no second code has repeated a film.", "lab_check": "Against hydroxyls' measured O 1s shifts in eight crystalline hydroxides and oxyhydroxides, r²SCAN's were 14% (0.16 eV) off on average, mostly too small, which passes our bar of 25%. LAK's and HSE06's were 12% off. In amorphous InGaZnO₄, ZnGa₂O₄ and ZnAl₂O₄, seven separations of O 1s from a metal's line, less the same in that metal's own oxide, were 92% (0.23 eV) off in r²SCAN, which misses that bar, though the sources themselves scatter by 0.1 to 0.3 eV. The shifts of metal–metal bonds in GaSe and InSe had the right sign and were 33% too small, but are too few for a test. No shift at a vacancy or a hydride was checked.", "series": "XPS shifts: oxygen vacancies in amorphous Ga–Zn oxide (Ga:Zn = 5:1)", "cell": {"name": "cell 3, site 145", "atoms_with_no_defect": "Ga60 Zn12 O102", "side_Å": 12.83, "film's_density_g/cm³": 5.2}, "charge": "+2", "metals_about_the_vacant_site_in_the_perfect_film": "Ga3", "atoms_within_4_Å_of_the_defect_or_described_below,_by_their_numbers_in_this_cell,_xyz_in_Å": "the vacant site: 0.00 0.00 0.00; Ga 59: 0.01 -1.67 -1.04; Ga 10: 1.73 0.85 -0.95; O 109: 1.55 1.41 0.82; O 94: -1.10 -0.63 -2.04; O 114: 1.65 -0.91 -1.54; O 72: 1.75 -1.27 1.26; Ga 3: -1.59 0.95 1.94; Ga 41: 1.53 0.17 2.23; O 142: -0.75 -2.61 0.34; O 95: 0.58 2.00 -1.84; O 121: -1.24 2.38 0.79; O 164: -2.58 -0.35 1.14; O 76: -0.19 0.32 2.98; Zn 71: -1.80 1.12 -2.38; Ga 26: -2.48 -2.16 0.72; Ga 36: -0.49 3.33 -0.89; O 152: -0.05 -3.27 -1.98; Ga 43: 1.67 3.20 1.43; O 138: 3.53 1.31 -1.17", "about_this_form": ["The perfect film here is a lower form of the cell, to which the search for this defect led, though the drawn atoms are the first form's."], "atoms": [{"line": "O 1s of atom 114", "is": "the most changed O within 4 Å", "neighbours_(and_how_many_O_each_metal_has)": "Ga at 1.85 Å (4 O), Ga at 1.88 Å (4 O), Ga at 1.93 Å (4 O)", "from_the_defect_Å": 2.43, "in_the_perfect_film": "Ga at 1.84 Å (4 O), Ga at 1.92 Å (5 O), Ga at 1.97 Å (5 O)", "moved_from_there_Å": 0.2, "initial-state_shift_in_r²SCAN_eV": 0.85, "of_which_the_change_from_the_perfect_film_eV": 0.94, "shift_with_the_hole_eV": {"r²SCAN": 0.88, "LAK": 0.89, "HSE06": 0.92}}, {"line": "Ga 2p of atom 59", "is": "the most changed metal within 4 Å", "neighbours": "O at 1.82, 1.83, 1.86 and 1.88 Å; nearest metal Ga at 2.82 Å", "from_the_defect_Å": 1.96, "in_the_perfect_film": "O at 1.84, 1.88, 1.92, 1.92 and 1.97 Å; nearest metal Ga at 2.84 Å", "moved_from_there_Å": 0.17, "initial-state_shift_in_r²SCAN_eV": 0.2, "of_which_the_change_from_the_perfect_film_eV": 0.78, "shift_with_the_hole_eV": {"r²SCAN": 0.23, "LAK": 0.21, "HSE06": 0.23}}], "other_atoms_within_4_Å": {"columns": "the atom (and its neighbours), its distance from the defect in Å, its initial-state shift in r²SCAN, and the change in that from the perfect film, in eV", "rows": ["Ga 10 (4 O, was 5 O) 2.15 0.81 0.64", "O 109 (Ga3, was Ga4) 2.25 0.69 0.40", "O 94 (Ga2Zn) 2.40 -0.11 0.49", "O 72 (Ga2) 2.50 -0.75 0.22", "Ga 3 (4 O) 2.68 0.27 0.29", "Ga 41 (4 O) 2.71 -0.29 0.09", "O 142 (Ga3) 2.74 0.11 0.21", "O 95 (Ga3, was Ga3Zn) 2.78 0.65 0.12", "O 121 (Ga3) 2.80 0.23 0.11", "O 164 (Ga2Zn, was Ga2Zn2) 2.84 -0.09 -0.20", "O 76 (Ga3) 3.00 0.57 0.13", "Zn 71 (4 O) 3.19 0.45 0.05", "Ga 26 (4 O) 3.37 -0.31 -0.10", "Ga 36 (5 O, was 6 O) 3.48 0.32 0.09", "O 152 (Ga3) 3.83 0.08 0.18", "Ga 43 (4 O) 3.88 0.32 0.10", "O 138 (Ga3) 3.94 1.19 0.45"]}, "initial-state_shifts_in_r²SCAN_of_the_cell's_101_O": {"mean_change_from_the_perfect_film_of_the_11_within_4_Å_eV": 0.28, "greatest_eV": {"here": 1.19, "at_the_same_sites_in_the_perfect_film": 0.97}, "number_over_+0.8_eV": {"here": 7, "at_the_same_sites_in_the_perfect_film": 3}}, "rough_addition_to_the_shifts_beside_the_defect_if_it_were_alone,_with_no_background_or_free_carriers,_as_a_point_charge_in_the_film's_calculated_static_permittivity_eV": 0.47, "mean_seconds_for_one_hole_on_16_vCPUs,_with_the_last_two_starting_from_r²SCAN's_orbitals": {"the start in PBEsol": 222, "r²SCAN": 266, "LAK": 286, "HSE06": 2574}, "run_times": ["r²SCAN ground state, with core levels and field gradients, in VASP, 2 runs (173 to 174 atoms): 557 to 692 s each on 16 vCPUs (Intel Xeon).", "single points with a core hole in r²SCAN, then LAK, then HSE06, in VASP, 2 runs (173 atoms): 2,614 to 4,084 s each on 16 vCPUs (AMD EPYC).", "LAK ground state, with core levels and field gradients, in VASP (173 atoms): 561 s on 16 vCPUs (AMD EPYC).", "HSE06 ground state, with core levels and field gradients, in VASP (173 atoms): 2,670 s on 16 vCPUs (Intel Xeon)."]}